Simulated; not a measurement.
{"formula": "SrSe3", "space_group": "Aea2", "property": "spin–orbit splittings at the band edges", "method": {"name": "r²SCAN with spin–orbit coupling", "program": "dft", "known_error": "In our tests on 11 semiconductors with no atom heavier than tellurium, r²SCAN's split-off energies were typically 5% under the measured ones (in Carrier and Wei, arXiv:cond-mat/0403409), while its gaps are usually too narrow, and its spin splittings have had only one test against measurement (Sakano et al., arXiv:1205.3005)."}, "notes": ["The bands, and so the gap, were made self-consistent with spin–orbit coupling, with no atom moved.", "Coordinates of k are in the reciprocal axes of the conventional cell."], "caution": "Some of these results are doubtful; see the notes after them.", "structure": {"cell": {"a": 7.121, "b": 8.467, "c": 7.515}, "sites": [["Sr", "4a", 0, 0, 0], ["Se", "4a", 0, 0, 0.4626], ["Se", "8b", 0.1526, 0.1772, 0.6593]], "relaxed_in": "r²SCAN+rVV10", "starting_structure": "a guess, made by putting other elements into another crystal's structure, and relaxing or resizing it with learned potentials"}, "values": {"r²SCAN_gap_without_the_coupling_eV": 0.54, "r²SCAN_gap_with_the_coupling_eV": 0.54, "valence_top_at": "near k = (0.01, 1, 0)", "conduction_bottom_at": "near k = (0.01, 1, 0)", "valence_spin_splitting_meV": 2, "valence_spin_splitting_coefficient_α_eV_Å": 0.11, "conduction_spin_splitting_meV": 5, "conduction_spin_splitting_coefficient_α_eV_Å": 0.17}, "ground_state": {"method": "r²SCAN+rVV10", "program": "dft", "energy_above_hull_meV_per_atom": 53, "magnetic_order": "none"}, "notes_on_the_results": {"notes": ["r²SCAN's gap with the coupling, 0.54 eV, is well under HSE06's with spin–orbit coupling, 1.08, which can make the spin splittings many times too large.", "Without the coupling, neither edge is a threefold level that lies clear of the other bands, so no split-off energy is given.", "Spins at the valence edge: the band's two branches lie 2.0 meV apart. The edge lies 0.009 Å⁻¹ from the zone-boundary point k = (0, 1, 0), where time reversal makes them meet, and under 1 meV higher than the band there. Near that point they part by 2αk, with a linear coefficient α of 0.11 eV Å along [1 0 0] and next to nothing across it. The spins keep mostly to one axis, along [0 1 0]. Their component along it makes up 98% of their squared length, with each direction of k weighted by its splitting squared. Rashba's pattern makes up 63% of the spins' squared length, with the same weights.", "Spins at the conduction edge: the band's two branches lie 5.4 meV apart. The edge lies 0.015 Å⁻¹ from the zone-boundary point k = (0, 1, 0), where time reversal makes them meet, and under 1 meV lower than the band there. Near that point they part by 2αk, with a linear coefficient α of 0.17 eV Å along [0 1 0], 0.13 along [1 0 0], and next to nothing at right angles to both. The spins circle round the point at right angles to k, in Rashba's pattern. Their component along any one axis makes up at most 65% of their squared length, with each direction of k weighted by its splitting squared. Rashba's pattern makes up 98% of the spins' squared length, with the same weights.", "The remaining notes are on the crystal's structure and ground state.", "Another structure of this formula, one built by analogy with a form of BaSe₃, in space group P-42_1m, lies 21 meV per atom below the crystal.", "At its size, the gap in r²SCAN+rVV10 is typically 20 to 40% too narrow, by our tests, and can be under half the real one."]}, "run_times": {"this_property": ["r²SCAN single point, 2 runs (8 atoms): 10 s (36 k-points) and 25 s (192 k-points) on 4 vCPUs (Intel Xeon).", "r²SCAN single point with band energies (8 atoms, 96 k-points, bands at 118 k-points): 12 s on 16 vCPUs (AMD EPYC).", "r²SCAN single point with band energies (8 atoms, 96 k-points, bands at 20 k-points): 24 s on 4 vCPUs (Intel Xeon).", "r²SCAN+SOC single point with band energies (8 atoms, 72 k-points, with a search for the band edges over many further k-points): 28 s on 16 vCPUs (AMD EPYC).", "Together these used 15 vCPU-minutes."]}}